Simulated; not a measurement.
{"formula": "Ba3MgNp2O9", "space_group": "P-3m1", "property": "relaxed structure and formation energy", "method": {"name": "r²SCAN", "program": "dft", "known_error": "On compounds of Pa to Cm in our tests, with or without rVV10, it missed over 50 measured formation enthalpies by 0.07 to 0.08 eV per atom and 147 volumes by 2.2% on average."}, "notes": ["A learned potential took the relaxation's first steps, and DFT finished it. No distortion of lower symmetry was looked for, except any that an order of spins or orbitals brings, so the crystal may be unstable against one.", "The values with spin–orbit coupling rest on a further run, with no atom moved and the spins started along c. All the others leave it out. With Pa to Cm we haven't tested the coupling's effect on the formation energy against measurement, and it can differ much between functionals and between programs.", "The hull is built from a list of measured and predicted phases of these elements, in the same method. Most of those were relaxed by a learned potential and then loosely by DFT, which in a few left the potential's cell as it was.", "In our tests the cohesive energies of Th to Cm missed by up to 1 eV per atom.", "A label such as Ba1 counts that element's sites, in the structure's order.", "The formation energy is relative to bcc Ba, hcp Mg, α-Np and O₂ molecules.", "Our list of phases has no other structure of this formula, so none was compared.", "A partly filled 5f shell has several states in r²SCAN, and a calculation can end in one that is up to 0.1 eV per atom above the lowest, with another gap and another ranking of the magnetic orders.", "The moments on neptunium are the spins alone, without the orbital moment, which opposes the spin and is usually as large or larger. The real moments on neptunium, and their order, may be quite different, or they may vanish.", "Neptunium has no stable isotope, so this crystal is radioactive.", "Its gap is called direct or indirect in the zone of the magnetic cell, which is twice as large as the crystal's primitive cell and folds its bands. r²SCAN puts the filled 5f levels of neptunium too high and the empty ones too low, so the real gap may be much wider than r²SCAN's, as it was by 1.5 to 2 eV in our tests of three dioxides.", "With spin–orbit coupling a gap in r²SCAN is usually too narrow, so it needn't be nearer the real one than the gap without.", "r²SCAN can choose the wrong magnetic order, or give one to a crystal that really has none."], "caution": "Some of these results are doubtful; see the notes after them.", "values": {"formation_energy_eV_per_atom": -3.262, "energy_above_hull_meV_per_atom": 35, "cohesive_energy_eV_per_atom": 6.07, "band_gap_eV": 0.69, "gap_is_direct": false, "least_direct_gap_eV": 0.72, "density_g_per_cm3": 7.55, "volume_Å3_per_atom": 15.46, "magnetic_order": "antiferromagnetic", "kind_of_order_is_decided_in_this_method": false, "net_moment_μB_per_formula_unit": 0.0, "formation_energy_with_spin_orbit_eV_per_atom": -3.286, "band_gap_with_spin_orbit_eV": 0.5, "dimensions_of_bonding": 3, "is_polar": false, "nearest_neighbours_Å": {"Np–O": 2.08, "Mg–O": 2.13, "Ba–O": 2.93}, "neighbours": {"Ba1": "12 O (6 at 3.01 and 6 at 3.02 Å) [BaO₁₂ cuboctahedron]", "Ba2": "12 O (3 at 2.93, 6 at 3.01 and 3 at 3.09 Å) [BaO₁₂ cuboctahedron]", "Mg": "6 O at 2.13 Å [MgO₆ octahedron]", "Np": "6 O (3 at 2.08 and 3 at 2.18 Å) [NpO₆ octahedron]", "O1": "2 Np at 2.18 Å (180° apart) and 4 Ba (2 at 3.01 and 2 at 3.09 Å)", "O2": "1 Np at 2.08 Å, 1 Mg at 2.13 Å and 4 Ba (1 at 2.93, 2 at 3.01 and 1 at 3.02 Å)"}, "shortest_distances_of_other_pairs_Å": {"Ba–Np": 3.52, "Ba–Mg": 3.65}, "lowest_mixture_of_other_formulas": [{"formula": "Ba2MgNpO6", "space_group": "Fm-3m", "share_of_atoms": 0.667, "formation_energy_eV_per_atom": -3.228, "structure_is_by_analogy": true}, {"formula": "BaNpO3", "space_group": "Pnma", "share_of_atoms": 0.333, "formation_energy_eV_per_atom": -3.433, "structure_is_by_analogy": true}], "energy_above_that_mixture_meV_per_atom": 35}, "structure": {"cell": {"a": 6.013, "c": 7.404}, "sites": [["Ba", "1a", 0, 0, 0], ["Ba", "2d", "1/3", "2/3", 0.346], ["Mg", "1b", 0, 0, 0.5], ["Np", "2d", "1/3", "2/3", 0.8219], ["O", "3e", 0.5, 0, 0], ["O", "6i", 0.1668, 0.8332, 0.6657]], "relaxed_in": "r²SCAN", "before_relaxation": {"source": "a calculated one from the Alexandria database", "space_group": "P-3m1", "cell": {"a": 6.051, "c": 7.473}, "sites": [["Ba", "1a", 0, 0, 0], ["Ba", "2d", "1/3", "2/3", 0.3477], ["Mg", "1b", 0, 0, 0.5], ["Np", "2d", "1/3", "2/3", 0.8244], ["O", "3e", 0.5, 0, 0], ["O", "6i", 0.1678, 0.8322, 0.6668]]}}, "notes_on_the_results": {"notes": ["Through its 12 O, Ba1 shares faces with 6 Ba, 2 Mg and 6 Np, and corners with 12 Ba. Through its 12 O, Ba2 shares faces with 6 Ba, 3 Mg and 5 Np, and corners with 12 Ba. Through its 6 O, Mg shares faces with 8 Ba, and corners with 6 Np. Through its 6 O, Np shares faces with 8 Ba, and corners with 3 Mg and 3 Np (Np–O–Np 180°).", "The magnetic order is undecided, since the lowest states are too close to rank with confidence.", "In its magnetic order, a distortion strains the crystal by up to 0.6% and shifts atoms by up to 0.02 Å, which is averaged out in the structure that is given.", "Spin–orbit coupling changes the gap by at most a third, and on average narrows the direct gaps by under a third of the least one, so the bands are taken not to be inverted by it."]}, "run_times": {"relaxation_and_ground_state": ["The learned potential PET-OMat, first guess at the structure, which DFT may not use (15 atoms): 10 s on 4 vCPUs (AMD EPYC).", "r²SCAN single point, 10 runs (15 atoms): from 13 s (100 k-points, light settings) to 73 s (100 k-points, spin-polarised, light settings) on 4 vCPUs (Intel Xeon), summing to 6.9 min.", "r²SCAN single point, 24 runs (spin-polarised): from 16 s (15 atoms, 36 k-points) to 4.6 min (60 atoms, 48 k-points, light settings) on 16 vCPUs, summing to 32 min.", "r²SCAN single point, 2 runs (60 atoms, 48 k-points, spin-polarised, light settings): 4.0 to 9.3 min each on 32 vCPUs (Intel Xeon).", "r²SCAN relaxation, 3 runs (spin-polarised): from 80 s (15 atoms, 240 k-points, 8 steps) to 3.1 min (30 atoms, 48 k-points, 7 steps) on 16 vCPUs (Intel Xeon), summing to 7.1 min.", "r²SCAN single point with band energies, 3 runs (30 atoms, spin-polarised): from 61 s (32 k-points, bands at 14 k-points) to 3.8 min (80 k-points, bands at 112 k-points) on 16 vCPUs (Intel Xeon), summing to 6.5 min.", "r²SCAN+SOC single point with band energies, 2 runs (30 atoms, 32 k-points): 6.3 min (bands at 14 k-points) and 66 min (with a search for the band edges over many further k-points) on 16 vCPUs.", "Together these used 39 vCPU-hours."]}}